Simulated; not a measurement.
{"formula": "Sr3AuGa3Ge2", "space_group": "P-62m", "property": "Mössbauer parameters", "of": {"nucleus": "197Au"}, "method": {"name": "r²SCAN", "program": "dft", "known_error": "Those of linear gold(I) were 11 to 38% too small, and those of square-planar gold(III) up to 1.9 mm/s off, most of all where the measured one is near zero."}, "notes": ["Spin–orbit coupling is left out, which can move the gradients at and beside Au. In our tests it moved some heavy elements' by next to nothing, and Bi's in Bi₂Se₃ by over half.", "The line was fitted to shifts from −1.47 to +2.45 mm/s, so one outside that range may be further off."], "values": {"sites": {"Au": {"isomer_shift_mm_per_s": null, "quadrupole_splitting_mm_per_s": -0.59, "Vzz_1e21_V_per_m2": -5.53, "asymmetry": 0, "Vzz_axis": "along c"}}}, "structure": {"cell": {"a": 7.328, "c": 4.553}, "sites": [["Sr", "3f", 0.4217, 0, 0], ["Au", "1a", 0, 0, 0], ["Ga", "3g", 0.7643, 0, 0.5], ["Ge", "2d", "1/3", "2/3", 0.5]], "relaxed_in": "r²SCAN", "starting_structure": "a calculated one from the Alexandria database"}, "ground_state": {"method": "r²SCAN", "program": "dft", "energy_above_hull_meV_per_atom": 114, "magnetic_order": "none"}, "notes_on_the_results": {"notes": ["The parameters are for atoms at rest. Velocities are for the γ ray of 77.3 keV. The splitting has the sign of eQVzz, for the ground level's tabulated quadrupole moment Q of +547 mb (Stone, IAEA, INDC(NDS)-0833, 2021).", "At Au the isomer shift comes out as +3.57 mm/s.", "At Au, a coarser mesh of k-points changes the quadrupole splitting by 0.03 mm/s.", "By Löwdin's projections in the DFT code, Au's d orbitals hold 9.54 electrons, and dxy + dx²−y² − (dxz + dyz)/2 − dz² is +0.07, with z along the axis of Vzz. These counts move charge from anions to cations, so they compare only between sites with like neighbours, and to about 0.03 electron. A positive imbalance makes Vzz more positive, but uneven p orbitals, which aren't counted, often outweigh it.", "The isomer shift is against a source in Pt, from the density at the nucleus by a straight line that is fitted to the measured shifts of 12 sites. It misses those by nearly a fifth of their range, so the shift isn't given as a value."]}, "run_times": {"this_property": ["r²SCAN single point with electric field gradients (9 atoms, 2,178 k-points): 2.5 min on 4 vCPUs (Intel Xeon).", "r²SCAN single point with electric field gradients on a coarser k-mesh as a check (9 atoms, 1,134 k-points): 50 s on 4 vCPUs (Intel Xeon).", "r²SCAN single point (9 atoms, 539 k-points): 25 s on 4 vCPUs (AMD EPYC).", "Together these used 15 vCPU-minutes."]}}